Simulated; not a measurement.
{"formula": "Sc12Fe6Bi", "space_group": "Im-3", "property": "plasma frequency and Fermi velocity", "method": {"name": "r²SCAN", "program": "The DFT code and BoltzTraP2 26.3.1", "known_error": "In our tests on 28 metals, its plasma frequencies missed the measured ones by 13% in the median and were mostly too high, most of all in the magnets Fe and FeSn, at 1.7 and 2.6 times the measured."}, "notes": ["BoltzTraP2 interpolated the bands from 211 irreducible k-points. The sums over the Fermi surface are at 300 K, without spin–orbit coupling. The plasma frequency is Drude's, unscreened. All electrons are taken to have one mean free path λ, which isn't calculated. Correlations that make electrons heavier are left out.", "These are the figures of the magnetic order that is given, and can change much with that order.", "The remaining notes are on the crystal's structure and ground state.", "r²SCAN puts the magnetic metals Cr, Fe and Co too low in energy beside many of their compounds, so one that has been made can seem unstable, most of all where that element is among its competing phases.", "r²SCAN can give a metal moments that are too large, or that the real one lacks, and can choose the wrong order."], "values": {"plasma_frequency_eV": 1.74, "rms_fermi_velocity_1e5_m_per_s": 1.54, "resistivity_times_mean_free_path_1e-16_ohm_m2": 28.8, "spin_polarisation_of_current_percent": 29}, "structure": {"cell": {"a": 9.131}, "sites": [["Sc", "24g", 0, 0.1986, 0.2959], ["Fe", "12e", 0.1159, 0, 0.5], ["Bi", "2a", 0, 0, 0]], "relaxed_in": "r²SCAN", "starting_structure": "a calculated one from the Alexandria database"}, "ground_state": {"method": "r²SCAN", "program": "dft", "energy_above_hull_meV_per_atom": 99, "magnetic_order": "ferromagnetic"}, "notes_on_the_results": {"notes": ["The mean plasma frequency is 1.39 eV for the majority spin and 1.03 eV for the minority spin, which add in squares. In these sums the two spins have 0.36 and 0.61 states per eV and atom, with root-mean-square velocities of 2.04 and 1.16 × 10⁵ m/s. With one relaxation time, the current's spin polarisation is 29%, in favour of the majority spin."]}, "run_times": {"this_property": ["r²SCAN single point with band energies, 7 runs (19 atoms, 256 k-points, spin-polarised): from 46 s (bands at 18 k-points) to 4.6 min (bands at 320 k-points) on 16 vCPUs (Intel Xeon), summing to 17 min.", "BoltzTraP2, band interpolation and Boltzmann transport, 4 runs (19 atoms, 20 bands): from 5 s (37 irreducible k-points) to 7 s (211 irreducible k-points) on 4 vCPUs, summing to 24 s.", "Together these used 4.5 vCPU-hours."]}}